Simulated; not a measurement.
{"title": "Infrared bands before and after a step. Co-reactant's ligand exchange, on α-cristobalite SiO₂(101) with 4.9 single silanols per nm²: first HfCl₄ binds at O–H and loses Cl as HCl; then H₂O replaces the grafted group's Cl with OH, releasing HCl; and in this step H₂O replaces the grafted group's Cl with OH, releasing HCl", "sort": "co-reactant's ligand exchange", "process": "Steps of this sort occur in a co-reactant's half-cycle of atomic layer deposition. These molecules and this surface are one of many combinations that were calculated for comparison, and need not be a working process.", "equation": "O–HfCl₂(OH)* + H₂O → O–HfCl(OH)₂* + HCl", "notation": "A star marks what is bound to the surface. The atoms before a grafted atom count the surface's hydrogens that its ligands have taken, and it may be bonded to more.", "surface": "α-cristobalite SiO₂(101) with 4.9 single silanols per nm², carrying the product of O–H* + HfCl₄ → O–HfCl₃* + HCl, and then of O–HfCl₃* + H₂O → O–HfCl₂(OH)* + HCl. Its Hf atom is bonded to one O and one OH of the face's own", "molecules": ["HfCl₄, hafnium tetrachloride", "H₂O, water", "HCl, hydrogen chloride"], "series": [{"series": "on α-cristobalite SiO₂(101) with 4.9 single silanols per nm²: first MCl₄ binds at O–H and loses Cl as HCl; then H₂O replaces the grafted group's Cl with OH, releasing HCl; and in this step H₂O replaces the grafted group's Cl with OH, releasing HCl", "what_changes": "the central atom M", "here": "Hf"}, {"series": "on α-cristobalite SiO₂(101) with 4.9 single silanols per nm²: first HfL₄ binds at O–H and loses L as HL; then H₂O replaces the grafted group's L with OH, releasing HL; and in this step H₂O replaces the grafted group's L with OH, releasing HL", "what_changes": "the ligand L", "here": "Cl"}, {"series": "on α-cristobalite SiO₂(101) with 4.9 single silanols per nm²: H₂O replaces one Cl of grafted HfCl₄ after another", "what_changes": "the number of ligands already replaced", "here": 1}], "method": {"structures": "The slab was cut from the bulk crystal, with two sheets of tetrahedra. Its lowest layers are held at the bulk's places, and their cut bonds are capped with H. Its top was annealed with the learned potential PET-MAD-S 1.6, and r²SCAN+rVV10 then chose among several forms. The cell has r²SCAN+rVV10's own lattice constants. A learned potential (or in a few steps a rule) proposed the step's product, and r²SCAN+rVV10 in our DFT code relaxed it and the surface before the step. Lower forms may exist. The periodic cell is 12.86 by 12.86 Å at 99°, with about 10 Å of vacuum along z. For this record each method relaxed all but the 40 held atoms again, in that same cell, by our quasi-Newton optimiser on VASP's forces, to 0.015 eV/Å unless a doubt says otherwise.", "dft": "Plane-wave PAW DFT in VASP 6.6.1, with a cutoff of 520 eV, the Γ point alone, Gaussian smearing of 0.01 eV, a dipole correction, and no spin unless a note says so. A value is r²SCAN+rVV10's unless it names another method.", "vibrations": "Each method's force constants are from central differences of its forces, at ±0.03 Å, or ±0.015 Å for an H on C, N, O, F or another H. Only the atoms whose positions are listed move: the added and the reacting groups, some other groups whose bond to H the step stretches, shortens or turns, and some of the atoms that hold them. The others are held in place, and atoms that a translation of the slab relates share their constants.", "bands": "A band gathers nearby modes with one assignment, and gives their summed intensity and their mean wavenumber, weighted by the intensities of r²SCAN+rVV10's modes. Another method's modes, and those with every moving H replaced by D, are matched by overlap, and left out where that is poor. Modes under 300 cm⁻¹ aren't given, nor the slab's own, nor most that are dark because like groups move out of phase. A band's coupling is the kinetic energy that the held neighbours would have as free masses, as a share of its own. It's stated from 4%, where the band is less sure, and the band is left out from 8%, or from 30% for a ligand's own motion. Some that are given still lie among the slab's own phonons, and would mix with them.", "assignments": "Our code makes the assignments, by each bond's share of the potential energy and the bends' kinetic energies. Shares are rough for bends, and for bonds in a ring or a bridge, so a name with a share under half is unsure too. “On” lists a group's bonded neighbours, and a dash says nothing of a bond's order. Symmetric and antisymmetric compare a bridge's bonds to like atoms, and otherwise the like bonds of the atom that is named first. A skeletal bend changes the directions of the named atom's bonds to heavy atoms. Its share is scaled down above 1100 cm⁻¹, where such motion is mostly recoil. A group is called hydrogen-bonded if its H points towards a C, N, O or F within 2.2 Å, and weakly so within 2.6 Å. Those limits are 2.3 and 2.9 Å for a heavier chalcogen or halogen, and 1.8 and 2.05 Å for a hydride. A force constant is the Cartesian one between the bond's two atoms, along the bond, and not a valence one.", "intensities": "An intensity is the usual double-harmonic one, per mole of cells, for only the named directions of the field. The normal one is from the slope of the whole cell's dipole, so it includes the slab's screening, and is that for a field in the vacuum. That slope is found from the forces in fields of ±0.1 V/Å in PBEsol, and otherwise from the displacements. The in-plane one sums both directions, from PBEsol's Born charges by perturbation theory, with no dipole correction. These are rough on so few k-points, and what their sum misses zero by is taken off the slab's own heavy atoms. ", "anharmonicity": "“With anharmonicity” is an estimate for stretches of H, which takes each bond as a Morse oscillator whose exponent is from DFT's forces at ±0.06 Å, with one exponent for all of a carbon's H. It's rough for hydrogen-bonded groups."}, "known_errors": ["Against 27 measured bands of groups on oxides and nitrides, mostly as powders or films, r²SCAN+rVV10's wavenumbers (with anharmonicity for stretches of H, and otherwise harmonic) are a median 1.5% off, or 27 cm⁻¹, with 11 too high. 25 are within 6%, and the worst is 9% off. Of 24 differences of 20 cm⁻¹ or more between like bands, 19 have the right sign, and their median error is 60%. 2 more measured bands couldn't be matched with a calculated one. 1 hadn't finished, and couldn't turn the verdict. That missed our marks, which were a median of 2.5%, nine in ten within 6%, four signs in five, and differences to 50%.", "Intensities weren't checked on surfaces. In 21 measured bands of 8 small gases, r²SCAN+rVV10's are a median 18% off, and lie between 0.7 and 1.6 times the measured ones, which are themselves unsure by 10 to 20%.", "On 10 structures, letting one more shell of atoms move moved the bands above 1200 cm⁻¹ by a median of under 0.1% (at most 0.9%), and moved or split the lower ones by a median 0.7% (at most 7.4%). The former's intensities of over 10 km/mol changed by a median of under 1% (at most 87%).", "On 10 structures, a cutoff of 800 eV with finer grids (or on a metal a finer k-mesh and semicore shells) moved the bands above 1200 cm⁻¹ by a median 0.4% (at most 0.9%), and moved or split the lower ones by a median 0.2% (at most 2.1%). The former's intensities of over 10 km/mol changed by a median 3% (at most 25%).", "Wavenumbers are unscaled, and are for this one structure at rest, with its periodic images moving in phase. Overtones, Fermi resonances, line widths, temperature, other conformers and sites, and coupling to groups that are held are all left out."], "before_the_step": {"moving_atoms": "HfSi₃H₃O₄Cl₂", "modes_given": "12 of 39", "bands": [{"assignment": "O–H stretch of OH on Hf", "at": "O114", "modes": 1, "harmonic_per_cm": {"r²SCAN+rVV10": 3805, "rev-vdW-DF2": 3683, "PBEsol": 3700}, "with_anharmonicity_per_cm": 3621, "harmonic_with_D_per_cm": 2769, "bond_Å": {"r²SCAN+rVV10": 0.963, "rev-vdW-DF2": 0.973, "PBEsol": 0.973}, "force_constant_eV_per_Å2": 49.5}, {"assignment": "O–H stretch of OH on Hf and Si", "at": "O104", "modes": 1, "harmonic_per_cm": {"r²SCAN+rVV10": 3700, "rev-vdW-DF2": 3584, "PBEsol": 3578}, "with_anharmonicity_per_cm": 3511, "harmonic_with_D_per_cm": 2693, "bond_Å": {"r²SCAN+rVV10": 0.969, "rev-vdW-DF2": 0.979, "PBEsol": 0.981}, "force_constant_eV_per_Å2": 46.4}, {"assignment": "O–H stretch of hydrogen-bonded OH on Si", "at": "O97", "modes": 1, "harmonic_per_cm": {"r²SCAN+rVV10": 3408, "rev-vdW-DF2": 3277, "PBEsol": 3144}, "with_anharmonicity_per_cm": 3148, "harmonic_with_D_per_cm": 2489, "bond_Å": {"r²SCAN+rVV10": 0.979, "rev-vdW-DF2": 0.991, "PBEsol": 1.0}, "force_constant_eV_per_Å2": 40.9, "hydrogen_bond": "1.76 Å from H to O"}, {"assignment": "bend of OH on Hf and Si", "at": "O104", "share_percent": 66, "modes": 1, "harmonic_per_cm": {"r²SCAN+rVV10": 1048, "rev-vdW-DF2": 1019}}, {"assignment": "Si–O stretch of O on Hf and Si", "at": "O98", "share_percent": 44, "mixed_with": "Hf–O stretch of O on Hf and Si (21%)", "modes": 1, "harmonic_per_cm": {"r²SCAN+rVV10": 1016, "rev-vdW-DF2": 983, "PBEsol": 977}, "harmonic_with_D_per_cm": 1024, "normal_intensity_km_per_mol": {"r²SCAN+rVV10": 160, "rev-vdW-DF2": 200, "PBEsol": 7.7}, "in_plane_intensity_km_per_mol": {"PBEsol": 460}, "bond_Å": {"r²SCAN+rVV10": 1.622, "rev-vdW-DF2": 1.634, "PBEsol": 1.632}, "force_constant_eV_per_Å2": 23.7}, {"assignment": "Si–O stretch of OH on Si", "at": "O97", "share_percent": 52, "mixed_with": "bend of OH on Si (22%); motion of the slab's own bonds (20%)", "modes": 1, "harmonic_per_cm": {"r²SCAN+rVV10": 997, "rev-vdW-DF2": 977}, "harmonic_with_D_per_cm": 955, "bond_Å": {"r²SCAN+rVV10": 1.614, "rev-vdW-DF2": 1.628, "PBEsol": 1.62}, "force_constant_eV_per_Å2": 28.0}, {"assignment": "Si–O stretch of OH on Si", "at": "O97", "share_percent": 38, "mixed_with": "bend of OH on Si (36%)", "modes": 1, "harmonic_per_cm": {"r²SCAN+rVV10": 922, "rev-vdW-DF2": 904, "PBEsol": 936}, "normal_intensity_km_per_mol": {"r²SCAN+rVV10": 48, "rev-vdW-DF2": 45, "PBEsol": 37}, "in_plane_intensity_km_per_mol": {"PBEsol": 43}, "bond_Å": {"r²SCAN+rVV10": 1.614, "rev-vdW-DF2": 1.628, "PBEsol": 1.62}, "force_constant_eV_per_Å2": 28.0}, {"assignment": "Si–O stretch of OH on Hf and Si", "at": "O104", "share_percent": 71, "modes": 1, "harmonic_per_cm": {"r²SCAN+rVV10": 835, "rev-vdW-DF2": 812}, "bond_Å": {"r²SCAN+rVV10": 1.676, "rev-vdW-DF2": 1.689, "PBEsol": 1.686}, "force_constant_eV_per_Å2": 18.8}, {"assignment": "torsion of OH on Si", "at": "O97", "share_percent": 31, "mixed_with": "Si–O stretch of OH on Hf and Si (27%); bend of OH on Hf (15%)", "modes": 1, "harmonic_per_cm": {"r²SCAN+rVV10": 814, "rev-vdW-DF2": 791}}, {"assignment": "bend of OH on Hf", "at": "O114", "share_percent": 59, "mixed_with": "torsion of OH on Si (26%)", "modes": 1, "harmonic_per_cm": {"r²SCAN+rVV10": 635, "rev-vdW-DF2": 615, "PBEsol": 633}, "harmonic_with_D_per_cm": 473, "in_plane_intensity_km_per_mol": {"PBEsol": 160}}, {"assignment": "Hf–O stretch of OH on Hf", "at": "O114", "coupling_percent": 6, "modes": 1, "harmonic_per_cm": {"r²SCAN+rVV10": 582, "rev-vdW-DF2": 561, "PBEsol": 561}, "harmonic_with_D_per_cm": 556, "normal_intensity_km_per_mol": {"r²SCAN+rVV10": 0.2, "rev-vdW-DF2": 0.4, "PBEsol": 0.0}, "bond_Å": {"r²SCAN+rVV10": 1.992, "rev-vdW-DF2": 2.004, "PBEsol": 2.006}, "force_constant_eV_per_Å2": 16.7}, {"assignment": "Hf–Cl stretch of Cl on Hf", "at": "Cl113", "coupling_percent": 19, "modes": 1, "harmonic_per_cm": {"r²SCAN+rVV10": 374, "rev-vdW-DF2": 363, "PBEsol": 369}, "harmonic_with_D_per_cm": 374, "normal_intensity_km_per_mol": {"r²SCAN+rVV10": 39, "rev-vdW-DF2": 37, "PBEsol": 43}, "in_plane_intensity_km_per_mol": {"PBEsol": 26}, "bond_Å": {"r²SCAN+rVV10": 2.339, "rev-vdW-DF2": 2.344, "PBEsol": 2.333}, "force_constant_eV_per_Å2": 13.3}], "strongest_left_out_for_their_coupling": ["bend of OH on Hf and Si", "antisymmetric Hf–Cl stretch of Cl on Hf", "Hf–O stretch of O on Hf and Si", "Hf–Cl stretch of Cl on Hf", "skeletal bend at Hf on two Cl and three O", "torsion of OH on Hf"], "agreement": "rev-vdW-DF2's wavenumbers lie a mean 3.0% below r²SCAN+rVV10's, and it agrees on the order of 15 of 15 pairs of bands 20 to 200 cm⁻¹ apart. PBEsol's wavenumbers lie a mean 2.7% below r²SCAN+rVV10's, and it agrees on the order of 3 of 3 pairs of bands 20 to 200 cm⁻¹ apart.", "positions_Å": "Si73 4.95 7.45 11.13; Si74 1.25 10.61 11.11; Si81 5.06 12.32 11.43; O97 5.24 8.01 12.62; O98 1.61 11.21 12.57; H101 4.62 8.55 13.16; O104 4.74 11.56 12.89; Hf111 2.78 11.28 14.10; Cl112 3.25 13.53 14.75; Cl113 1.33 10.74 15.85; O114 3.86 9.62 14.33; H115 5.35 10.85 13.15; H116 3.64 9.03 15.05"}, "after_the_step": {"moving_atoms": "HfSi₃H₄O₅Cl", "modes_given": "14 of 42", "bands": [{"assignment": "O–H stretch of OH on Hf", "at": "O117", "modes": 1, "harmonic_per_cm": {"r²SCAN+rVV10": 3939, "rev-vdW-DF2": 3816, "PBEsol": 3835}, "with_anharmonicity_per_cm": 3755, "harmonic_with_D_per_cm": 2873, "bond_Å": {"r²SCAN+rVV10": 0.953, "rev-vdW-DF2": 0.963, "PBEsol": 0.964}, "force_constant_eV_per_Å2": 53.6}, {"assignment": "O–H stretch of OH on Hf", "at": "O114", "modes": 1, "harmonic_per_cm": {"r²SCAN+rVV10": 3809, "rev-vdW-DF2": 3687, "PBEsol": 3711}, "with_anharmonicity_per_cm": 3624, "harmonic_with_D_per_cm": 2772, "bond_Å": {"r²SCAN+rVV10": 0.962, "rev-vdW-DF2": 0.972, "PBEsol": 0.972}, "force_constant_eV_per_Å2": 49.7}, {"assignment": "O–H stretch of OH on Hf and Si", "at": "O104", "modes": 1, "harmonic_per_cm": {"r²SCAN+rVV10": 3710, "rev-vdW-DF2": 3595, "PBEsol": 3590}, "with_anharmonicity_per_cm": 3521, "harmonic_with_D_per_cm": 2701, "bond_Å": {"r²SCAN+rVV10": 0.968, "rev-vdW-DF2": 0.978, "PBEsol": 0.98}, "force_constant_eV_per_Å2": 46.7}, {"assignment": "O–H stretch of hydrogen-bonded OH on Si", "at": "O97", "modes": 1, "harmonic_per_cm": {"r²SCAN+rVV10": 3359, "rev-vdW-DF2": 3234, "PBEsol": 3094}, "with_anharmonicity_per_cm": 3091, "harmonic_with_D_per_cm": 2454, "bond_Å": {"r²SCAN+rVV10": 0.982, "rev-vdW-DF2": 0.994, "PBEsol": 1.003}, "force_constant_eV_per_Å2": 39.8, "hydrogen_bond": "1.74 Å from H to O"}, {"assignment": "bend of OH on Hf and Si", "at": "O104", "share_percent": 42, "mixed_with": "Si–O stretch of O on Hf and Si (26%)", "modes": 1, "harmonic_per_cm": {"r²SCAN+rVV10": 1047, "rev-vdW-DF2": 1017}}, {"assignment": "Si–O stretch of O on Hf and Si", "at": "O98", "share_percent": 32, "mixed_with": "bend of OH on Hf and Si (30%)", "modes": 1, "harmonic_per_cm": {"r²SCAN+rVV10": 1021, "rev-vdW-DF2": 991, "PBEsol": 974}, "bond_Å": {"r²SCAN+rVV10": 1.615, "rev-vdW-DF2": 1.628, "PBEsol": 1.625}, "force_constant_eV_per_Å2": 25.1}, {"assignment": "Si–O stretch of OH on Si", "at": "O97", "share_percent": 40, "mixed_with": "bend of OH on Si (29%); motion of the slab's own bonds (19%)", "modes": 1, "harmonic_per_cm": {"r²SCAN+rVV10": 1003, "rev-vdW-DF2": 984}, "bond_Å": {"r²SCAN+rVV10": 1.614, "rev-vdW-DF2": 1.628, "PBEsol": 1.62}, "force_constant_eV_per_Å2": 28.0}, {"assignment": "Si–O stretch of OH on Si", "at": "O97", "share_percent": 46, "mixed_with": "bend of OH on Si (26%)", "modes": 1, "harmonic_per_cm": {"r²SCAN+rVV10": 934, "rev-vdW-DF2": 912, "PBEsol": 943}, "bond_Å": {"r²SCAN+rVV10": 1.614, "rev-vdW-DF2": 1.628, "PBEsol": 1.62}, "force_constant_eV_per_Å2": 28.0}, {"assignment": "torsion of OH on Si", "at": "O97", "share_percent": 36, "mixed_with": "Si–O stretch of OH on Hf and Si (19%)", "modes": 1, "harmonic_per_cm": {"r²SCAN+rVV10": 859, "rev-vdW-DF2": 836, "PBEsol": 885}}, {"assignment": "Si–O stretch of OH on Hf and Si", "at": "O104", "share_percent": 76, "modes": 1, "harmonic_per_cm": {"r²SCAN+rVV10": 839, "rev-vdW-DF2": 811, "PBEsol": 822}, "bond_Å": {"r²SCAN+rVV10": 1.671, "rev-vdW-DF2": 1.683, "PBEsol": 1.68}, "force_constant_eV_per_Å2": 19.6}, {"assignment": "Hf–O stretch of OH on Hf", "at": "O117", "coupling_percent": 8, "modes": 1, "harmonic_per_cm": {"r²SCAN+rVV10": 717, "rev-vdW-DF2": 700, "PBEsol": 710}, "harmonic_with_D_per_cm": 694, "bond_Å": {"r²SCAN+rVV10": 1.897, "rev-vdW-DF2": 1.905, "PBEsol": 1.896}, "force_constant_eV_per_Å2": 26.9}, {"assignment": "bend of OH on Hf", "at": "O114", "share_percent": 55, "mixed_with": "torsion of OH on Si (24%)", "coupling_percent": 8, "modes": 1, "harmonic_per_cm": {"r²SCAN+rVV10": 648, "rev-vdW-DF2": 633, "PBEsol": 647}, "harmonic_with_D_per_cm": 487}, {"assignment": "Hf–O stretch of OH on Hf", "at": "O114", "modes": 1, "harmonic_per_cm": {"r²SCAN+rVV10": 572, "rev-vdW-DF2": 552, "PBEsol": 552}, "harmonic_with_D_per_cm": 549, "normal_intensity_km_per_mol": {"r²SCAN+rVV10": 0.8, "rev-vdW-DF2": 0.8, "PBEsol": 0.9}, "bond_Å": {"r²SCAN+rVV10": 2.003, "rev-vdW-DF2": 2.016, "PBEsol": 2.017}, "force_constant_eV_per_Å2": 16.2}, {"assignment": "torsion of OH on Hf", "at": "O114", "share_percent": 46, "mixed_with": "bend of OH on Hf and Si (43%)", "coupling_percent": 15, "modes": 1, "harmonic_per_cm": {"r²SCAN+rVV10": 465, "rev-vdW-DF2": 448, "PBEsol": 470}}], "strongest_left_out_for_their_coupling": ["Hf–Cl stretch of Cl on Hf", "Hf–O stretch of O on Hf and Si", "skeletal bend at Hf on Cl and four O", "bend of OH on Hf and Si", "torsion of OH on Hf"], "agreement": "rev-vdW-DF2's wavenumbers lie a mean 2.9% below r²SCAN+rVV10's, and it agrees on the order of 23 of 23 pairs of bands 20 to 200 cm⁻¹ apart. PBEsol's wavenumbers lie a mean 1.9% below r²SCAN+rVV10's, and it agrees on the order of 16 of 16 pairs of bands 20 to 200 cm⁻¹ apart.", "positions_Å": "Si73 4.95 7.45 11.14; Si74 1.25 10.62 11.11; Si81 5.05 12.32 11.44; O97 5.24 8.01 12.62; O98 1.59 11.21 12.58; H101 4.63 8.56 13.16; O104 4.73 11.56 12.89; Hf111 2.75 11.26 14.13; Cl112 3.23 13.53 14.76; O114 3.86 9.60 14.32; H115 5.34 10.85 13.15; H116 3.62 8.98 15.02; O117 1.57 10.83 15.55; H119 0.83 10.83 16.14"}, "difference_spectrum": {"about": "r²SCAN+rVV10's harmonic spectrum of the moving groups alone, after the step less before, for a field along the normal, with Gaussian lines 20 cm⁻¹ wide at half height. These are its largest peaks above 1110 cm⁻¹ that come from the bands given, each as the km/mol of one line of the same height. A band that only shifts makes a loss beside a gain, though one of the two can be too low or too weak to be listed. Gases aren't included. Nor are any groups that were held, whose intensities can change by as much or more, as an adsorbate screens or turns them.", "peaks": [{"per_cm": 3939, "mostly": "O–H stretch of OH on Hf"}, {"per_cm": 3817, "mostly": "O–H stretch of OH on Hf"}, {"per_cm": 3799, "mostly": "O–H stretch of OH on Hf"}, {"per_cm": 3714, "mostly": "O–H stretch of OH on Hf and Si"}, {"per_cm": 3696, "mostly": "O–H stretch of OH on Hf and Si"}, {"per_cm": 3408, "mostly": "O–H stretch of hydrogen-bonded OH on Si"}, {"per_cm": 3359, "mostly": "O–H stretch of hydrogen-bonded OH on Si"}], "held_groups": "By PBEsol's forces in fields of ±0.1 V/Å, and with each bond as a local mode, the held bonds' stretches' summed normal intensity goes from 211 to 221 km/mol for 5 O–H."}, "run_times": ["r²SCAN+rVV10 relaxation in VASP, after a rough warm-up in PBEsol, 2 runs (116 to 117 atoms): 1,060 to 2,308 s each on 32 vCPUs (AMD EPYC).", "r²SCAN+rVV10 force constants and dipole derivatives by finite differences in VASP, after a rough warm-up in PBEsol, 12 runs (116 to 117 atoms): 1,321 to 7,228 s each on 32 vCPUs (AMD EPYC, Intel Xeon).", "rev-vdW-DF2 relaxation in VASP, after a rough warm-up in PBEsol, 2 runs (116 to 117 atoms): 2,690 to 3,489 s each on 16 vCPUs (AMD EPYC, Intel Xeon).", "rev-vdW-DF2 force constants and dipole derivatives by finite differences in VASP, after a rough warm-up in PBEsol, 9 runs (116 to 117 atoms): 1,200 to 11,832 s each on 16 vCPUs (AMD EPYC).", "PBEsol relaxation in VASP, after a rough warm-up in PBEsol, 2 runs (116 to 117 atoms): 1,098 to 1,447 s each on 16 vCPUs (AMD EPYC, Intel Xeon).", "PBEsol force constants and dipole derivatives by finite differences in VASP, after a rough warm-up in PBEsol, 9 runs (116 to 117 atoms): 416 to 4,604 s each on 16 vCPUs (AMD EPYC, Intel Xeon).", "PBEsol Born charges by perturbation theory in VASP, after a rough warm-up in PBEsol, 2 runs (116 to 117 atoms): 7,212 to 11,662 s each on 16 vCPUs (AMD EPYC).", "PBEsol forces in two fields along the normal in VASP, after a rough warm-up in PBEsol, 2 runs (116 to 117 atoms): 325 to 420 s each on 16 vCPUs (AMD EPYC)."]}